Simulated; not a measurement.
{"step": "TaBr* → Ta* + Br*", "face": "Al₃Ta(110)", "about": "Part of a network of reactions for the thermal atomic layer deposition of Al3Ta on itself. The slab was cut from the crystal at rev-vdW-DF2's lattice (a = 3.846, c = 8.550 Å), and is 8.1 Å thick, with its lowest 57% of atoms held and Al outermost. In rev-vdW-DF2 it had the lowest surface energy of 23 endings of 9 low-index faces that aren't polar, each in its smallest cell, at chemical potentials midway between those of the film's equilibria with its two neighbouring solids. In rev-vdW-DF2's tests of this slab with Cl, CO and an adatom, a finer k-mesh than the energies' moved an energy of adsorption by up to 0.01 eV (0.7%), a wider cell (where the site was the same) by 0.01 eV (0.6%), and more held layers by 0.04 eV (2.3%), where the percentages are of those energies' mean size.", "method": "Plane-wave PAW DFT in our DFT code. rev-vdW-DF2 made the structures and vibrations, from starts that learned potentials proposed, and r²SCAN+rVV10, optB88-vdW and RPBE are single points on those structures. optB88-vdW is close kin to rev-vdW-DF2, so their agreement shows little, and RPBE has no dispersion, so it binds large fragments too weakly. A star marks what is adsorbed. Each fragment is alone in its cell on a clean face, where a film that grows is crowded and rough. Energies are electronic, with no zero-point energy unless they say so. The slab is Al66Ta18, with its lowest 48 atoms held, in a cell of 1.40 nm² by 25 Å, with a dipole correction. Its k-mesh is 2×2 shifted for structures and 3×3 for energies, which are extrapolated from a Gaussian smearing of 0.2 eV. Each energy had a search for lower electronic states. rev-vdW-DF2's also tested for a magnet, and the other methods have spin only where it found one. Wavenumbers are with the slab held still, so by the reduced mass the stretch of a bond to one of its atoms is too low, by up to about half where that atom is much the lighter. Reactants and products are each at their lowest found, and apart, from runs that aren't among those timed here. Atoms count as bonded within 1.22 times the sum of their covalent radii plus 0.1 Å, and hollows of different stacking aren't told apart.", "search": "The learned potential PET-MAD began 18 scans and 40 guesses with the bonds half made, and refined the lowest, which it also tried at 24 other places. Another learned potential climbed from 32 copies of the lowest tops. DFT tried 3 of the lowest paths, and a lower one may exist. Moves between sites and conformers are taken to be faster than the step. One calculator jumped between all these structures, which is the likely cause of any warning on its trajectory's energy.", "known_errors": ["Against 15 barriers of small molecules on Ru, Rh, Ir and NiAl, derived from measurements (three are those of functionals that match molecular beams, one of them RPBE), the mean absolute error was 0.41 eV (46% of the mean size) in rev-vdW-DF2, 0.50 (55%) in r²SCAN+rVV10, 0.35 (39%) in optB88-vdW and 0.16 (18%) in RPBE. On average rev-vdW-DF2 put the 7 from the gas 0.56 eV (77%) too low, the 5 splittings on the surface 0.29 eV (31%) too low and the 3 recombinations 0.28 eV (22%) too high. In rev-vdW-DF2, 29 differences between them of over 0.2 eV (0.87 on average) were 58% off, and 86% had the right sign. So rev-vdW-DF2 missed our pass mark (0.2 eV and 25%, with differences under 50% off and 85% right in sign). RPBE met it. Trends between faces are barely tested. No measured case had a halogen, a precursor or a large ligand, or was on Mo or a silicide.", "In all 26 whole reactions that were checked against tabulated enthalpies (of metal halides, carbonyls and RuO₄), all four methods put the way from the gaseous precursor to the film too far uphill, by a mean 1.6 to 1.9 eV a molecule (47% to 57% of the mean size). Their spread doesn't show this error, and how it's shared among the steps is unknown.", "A random 162 steps were searched again on PET-MAD alone, about three times as hard and from another seed. In rev-vdW-DF2 its top was over 0.1 eV lower (about 14% of a typical barrier) in 24, and that much higher in 11. Only 10 of the lower ones were converged saddles that lead to the products, and those were at most 0.5 eV lower.", "As a test of the program alone, VASP made r²SCAN+rVV10 single points on the same structures for 1099 steps of smaller fragments without spin. Its barriers differed from our DFT code's by a mean 0.004 eV (0.6% of their mean size), and by at most 0.03."], "outcome": "The top is a saddle that was converged on DFT's forces, with a negative curvature along its mode. DFT relaxations from its two sides gave the structures before and after it. Those could stop at 0.05 eV/Å, so either may be a shelf and no true minimum.", "top_above_the_reactants_eV": {"rev-vdW-DF2": 0.88, "r²SCAN+rVV10": 1.14, "optB88-vdW": 0.86, "RPBE": 0.98, "range": "0.28 eV, 29% of their mean size (0.28 eV without RPBE)"}, "reaction_energy_eV": {"rev-vdW-DF2": 0.7, "r²SCAN+rVV10": 0.97, "optB88-vdW": 0.71, "RPBE": 0.83, "range": "0.27 eV, 34% of their mean size (0.27 eV without RPBE)", "signs": "agree"}, "rates": {"about": "By transition-state theory, at kT/h over the highest in free energy of the top and the two sides, with no tunnelling, diffusion or count of equivalent paths. Where two fragments meet, a constant is per site, and is to be multiplied by both coverages. The adsorbate's atoms vibrate harmonically on a rigid slab, with imaginary modes and those under 50 cm⁻¹ raised to that, which understates the entropy of what is loosely bound.", "°C": [200, 300, 400], "forward": {"rev-vdW-DF2_zero_point_change_to_the_top_eV": -0.01, "rev-vdW-DF2_prefactor_over_the_top_at_300_°C_per_s": "2.2e+12", "log10_rate_constant_per_s": {"rev-vdW-DF2": [3.1, 4.7, 5.9], "r²SCAN+rVV10": [0.2, 2.4, 3.9], "optB88-vdW": [3.3, 4.9, 6.0], "RPBE": [2.0, 3.8, 5.1], "range": [3.1, 2.5, 2.1], "range_without_RPBE": [3.1, 2.5, 2.1]}}, "backward": {"rev-vdW-DF2_zero_point_change_to_the_top_eV": 0.0, "rev-vdW-DF2_prefactor_over_the_top_at_300_°C_per_s": "1.5e+12", "log10_rate_constant_per_s": {"rev-vdW-DF2": [10.3, 10.7, 10.9], "r²SCAN+rVV10": [10.4, 10.7, 10.9], "optB88-vdW": [10.6, 10.9, 11.1], "RPBE": [10.6, 10.8, 11.0], "range": [0.3, 0.2, 0.2], "range_without_RPBE": [0.3, 0.2, 0.2]}}}, "in_rev-vdW-DF2": {"apart": {"TaBr*": "Ta to 5 Al", "Ta*": "Ta to 6 Al and 1 Ta", "Br*": "Br to 2 Al"}, "along_the_path": {"before": {"eV_against_the_top_on_the_structures_mesh": -0.85, "parting_Ta1–Br2_Å": 2.5, "bonded": "Ta to 5 Al and 1 Ta"}, "top": {"eV_against_the_top_on_the_structures_mesh": 0.0, "parting_Ta1–Br2_Å": 4.62, "bonded": "Ta to 4 Al and 1 Ta; Br to 1 Al"}, "after": {"eV_against_the_top_on_the_structures_mesh": -0.13, "parting_Ta1–Br2_Å": 6.03, "bonded": "Ta to 5 Al and 1 Ta; Br to 2 Al"}}, "at_the_top": {"bonds_to_the_slab_Å": {"Ta1–Ta(s)": [2.5], "Ta1–Al(s)": [2.74, 2.75, 2.75, 2.75], "Br2–Al(s)": [2.38]}, "bader_charge_e": -1.18, "bader_charges_e": {"Ta1": -0.4, "Br2": -0.79}, "work_function_eV": {"clean": 4.01, "with_it": 4.51}, "d_band_centre_of_the_bonded_atoms_when_clean_eV": 0.47, "largest_move_of_a_slab_atom_Å": 0.23, "wavenumbers_cm-1": "12i 36 71 105 154 164", "structure_Å": "Ta1 0.00 0.00 1.09; Br2 -3.90 1.97 2.60; Ta(s) 0.01 -0.01 -1.41; Al(s) 1.37 -2.21 0.20; Al(s) -1.31 2.23 0.14; Al(s) -1.34 -2.21 0.19; Al(s) 1.38 2.20 0.20; Al(s) -4.07 2.13 0.23"}}, "run_times": ["a search for a fragment's poses with the learned potential PET-MAD (86 atoms): 120 s on 16 vCPUs (AMD EPYC).", "a search for a step's saddles with the learned potential PET-MAD (86 atoms): 835 s on 16 vCPUs (AMD EPYC).", "rev-vdW-DF2 search for a saddle and its ends in our DFT code, with the learned potential PET-MAD choosing the steps, 2 runs (86 atoms): 630 to 651 s each on 16 vCPUs (AMD EPYC, Intel Xeon).", "rev-vdW-DF2 relaxation of a slab in our DFT code (84 atoms): 35 s on 16 vCPUs (AMD EPYC).", "rev-vdW-DF2 single point on a slab in our DFT code, with a search for lower electronic states, 3 runs (84 to 86 atoms): 18 to 242 s each on 16 vCPUs (AMD EPYC).", "r²SCAN+rVV10 single point on a slab in our DFT code, with a search for lower electronic states, 2 runs (84 to 86 atoms): 126 to 250 s each on 16 vCPUs (AMD EPYC, Intel Xeon).", "optB88-vdW single point on a slab in our DFT code, with a search for lower electronic states, 2 runs (84 to 86 atoms): 29 to 96 s each on 16 vCPUs (AMD EPYC, Intel Xeon).", "RPBE single point on a slab in our DFT code, with a search for lower electronic states, 2 runs (84 to 86 atoms): 28 to 33 s each on 16 vCPUs (AMD EPYC).", "searches for saddles and their ends with a learned potential, and not DFT (86 atoms): 17 s on one shared H100.", "rev-vdW-DF2 force constants of an adsorbate by finite differences in our DFT code (86 atoms): 198 s on 16 vCPUs (AMD EPYC)."]}